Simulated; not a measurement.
{"formula": "Li2Mg3Pt2Ga", "space_group": "P-4m2", "property": "optical response and colour of a metal", "method": {"name": "r²SCAN", "program": "dft", "known_error": "In our tests on 21 metals, its reflectance near 633 nm missed the measured one by 4 percentage points in the median, but by 19 to 28 in copper, TiN and AuAl₂, and in an earlier test by 38 in VN."}, "notes": ["The spectrum is that of independent particles, without local fields or spin–orbit coupling. The free electrons' damping isn't calculated, but taken as 0.1 eV. The transitions between bands are smeared by 0.1 eV, and their lifetimes, which would smooth peaks and dips, are left out.", "A reflectance is a flat surface's at normal incidence, and the colour is that of its mirror reflection in daylight. They and ε are means over polarisations. The film is free-standing and has that mean ε, and the sunlight is AM1.5G. The sphere is far smaller than the wavelength, and a value for a range is a mean over photon energy.", "The lowest plasmon is taken as the first energy at which ε₁ rises through zero with an ε₂ under 2, or under 5 if that zero is sharp. The strongest peak of energy loss can lie far higher."], "structure": {"cell": {"a": 4.442, "c": 6.305}, "sites": [["Li", "2g", 0, 0.5, 0.2638], ["Mg", "1a", 0, 0, 0], ["Mg", "1b", 0.5, 0.5, 0], ["Mg", "1c", 0.5, 0.5, 0.5], ["Pt", "2g", 0, 0.5, 0.7371], ["Ga", "1d", 0, 0, 0.5]], "relaxed_in": "r²SCAN", "starting_structure": "a calculated one from the Open Quantum Materials Database"}, "values": {"unscreened_plasma_energy_of_free_electrons_eV": 6.11, "least_unscreened_plasma_energy_over_polarisations_eV": 5.38, "polarisation_of_plasmon_and_onset": "across c", "lowest_plasmon_eV": 6.72, "interband_onset_eV": null, "reflectance_percent": {"450 nm": 51, "550 nm": 76, "633 nm": 82, "650 nm": 83}, "permittivity_at_633_nm": {"ε1": -14, "ε2": 6.2}, "interband_ε2": {"0.5 eV": 77, "0.75 eV": 69, "1 eV": 33, "1.25 eV": 18, "1.5 eV": 13, "2 eV": 5.4, "3 eV": 4.2, "5 eV": 5.4}, "plasmonic_quality_−ε1/ε2_at_633_nm": 2.3, "colour_CIELAB": {"L*": 89, "a*": -2, "b*": 21, "C*": 22}, "sunlight_absorbed_by_an_opaque_piece_percent": 24, "daylight_through_a_10_nm_film_percent": 50, "width_of_hyperbolic_range_eV": 0.0, "absorption_of_a_small_sphere_in_water_um2_per_um3": {"400 to 700 nm": 39, "700 to 1350 nm": 2.4}, "mean_interband_ε2_from_800_to_2500_nm": 39}, "ground_state": {"method": "r²SCAN", "program": "dft", "energy_above_hull_meV_per_atom": 0, "magnetic_order": "none"}, "notes_on_the_results": {"notes": ["The free electrons' plasma energy is 6.11 eV (6.4 across c and 5.4 along c). The plasmon is given for light polarised across c, where the crystal conducts best. That polarisation's ε₁ first rises through zero at 3.03 eV, but with an ε₂ of 4.5 that is too damped to count as a plasmon. With such a loss a zero counts only if its width is under a fifth of its energy, and this one's width is 1.18 eV. The lowest zero that is sharp, or has little loss, is the plasmon at 6.72 eV. By axis, the lowest plasmons are: 6.72 eV (a zero at 3.03 eV is too damped) across c and none under 8 eV (a zero at 3.17 eV is too damped) along c.", "Up to 8 eV, the mean ε₂ of the transitions between bands has local peaks of 9.3 at 4.0 eV and 4.5 at 7.6 eV. For light polarised across c, the ε₂ of the transitions between bands is already over 1 at 0.3 eV, the lowest energy that is looked at, so no onset is given. A clear window, in which it stays under 1 just above the plasmon, is looked for only where the plasmon lies under 5 eV.", "Between 0.5 and 5 eV, a small sphere of it in water absorbs with its most prominent peak at 2.77 eV, where its cross-section for each volume is 74 μm² per μm³ and ε is −3.4 + 3.8i for the polarisation that absorbs most. By 5 eV that cross-section has risen further, to 96. The sphere's plasmon needs ε₁ near −3.5 and a small ε₂.", "From 3.85 eV to 4.12 eV, ε₁ is negative for one polarisation and positive for another, and that is the widest of several such stretches. But to count as hyperbolic it has to be larger in size than ε₂ in both, and no such range is 0.05 eV wide. Within that stretch it comes nearest at 4.00 eV, where ε is −1.3 + 9.7i across c and 1.1 + 8.8i along c."]}, "run_times": {"this_property": ["r²SCAN single point with independent-particle optics (8 atoms, 490 k-points, 245-point k-mesh for the optics, 94 bands, k·p interpolation between the k-points): 65 s on 4 vCPUs (Intel Xeon)."]}}